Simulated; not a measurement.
{"formula": "Sb2TeCl", "space_group": "R-3m", "property": "refractive index and optical absorption", "method": {"name": "r²SCAN+rVV10 by independent particles, moved to HSE06's gap, without excitons, local fields, phonons or spin–orbit coupling", "program": "dft"}, "notes": ["Coordinates of k are in the reciprocal axes of the conventional cell.", "The remaining notes are on the crystal's structure and ground state.", "Without spin–orbit coupling, a narrow gap in r²SCAN+rVV10 of a compound of Sb, Te, Hg or Tl can be too wide as well as too narrow."], "caution": "Some of these results are doubtful; see the notes after them.", "structure": {"cell": {"a": 4.172, "c": 51.402}, "sites": [["Sb", "6c", 0, 0, 0.0649], ["Sb", "6c", 0, 0, 0.182], ["Te", "6c", 0, 0, 0.3019], ["Cl", "6c", 0, 0, 0.4293]], "relaxed_in": "r²SCAN+rVV10", "starting_structure": "a calculated one, made by putting other elements into a structure from the Materials Project or the Crystallography Open Database and relaxing it with the learned potential PET-OMat"}, "values": {"refractive_index_at_589_nm": null, "onset_of_direct_absorption_at_1_per_μm_eV": null}, "ground_state": {"method": "r²SCAN+rVV10", "program": "dft", "energy_above_hull_meV_per_atom": 36, "magnetic_order": "none"}, "notes_on_the_results": {"notes": ["The unshifted direct gap is under 0.15 eV. The dipoles grow as one over that gap, and a shift doesn't shrink them, so the absorption near the edge can be far too high. So none of the figures in these notes is given as a value.", "Optical spectrum by independent particles, in the DFT code with r²SCAN+rVV10, without excitons, local fields, phonons or spin–orbit coupling. Every transition is moved up by 0.09 eV, which makes the least direct gap 0.15 eV, as in HSE06. That is also its band gap.", "The transition across r²SCAN+rVV10's least direct gap, at the zone-boundary point k = (0, 0, 1.5), is weak: its Kane energy 2|p|²/m is 0.52 eV, as a mean over polarisations (0.00 across c and 1.5 along c). The first one at that point whose mean Kane energy is 1 eV or more lies 0.80 eV higher.", "Averaged over polarisations, absorption reaches 1 per μm (10⁴ cm⁻¹) at 0.33 eV, which is 0.18 eV above the band gap of 0.15 eV, and 10 per μm at 0.98 eV. At 589 nm (2.10 eV) it is 13 per μm.", "Some polarisation reaches 1 per μm at 0.15 eV, and at 0.41 eV all of them do, a spread of 0.26 eV. By axis, it is first reached at 0.41 eV across c and 0.15 eV along c.", "Up to 7 eV, the mean ε₂, smoothed by 0.1 eV, has peaks of 9.1 at 1.1 eV and 21 at 3.4 eV.", "With the ions held, the mean permittivity is 18.38 in the static limit, for a long-wave index of 4.29 and a birefringence of 0.285. At 589 nm the mean refractive index is 3.89 (4.17 across c and 3.27 along c), with a birefringence of 0.900. That photon's energy lies above the direct gap, so the index there is the real part of a complex one, and can change fast with the wavelength. The mean index rises by 0.4143 from 656 to 486 nm, for an Abbe number of 7.0, which doesn't count, since the crystal absorbs at or near those wavelengths.", "Sunlight (AM1.5G) offers 69.0 mA/cm² above the band gap of 0.15 eV, of which a film 500 nm thick on a mirror, with no reflection at its front, absorbs 67.8. With only the radiative loss of a perfect absorber with that gap, the film's efficiency would be 0.6%.", "The shift exceeds the gap that it corrects, so the strength of the absorption near the edge is uncertain. Local fields would lower the index and the absorption most for light polarised perpendicular to its layers. If p, d or f levels of Sb and Te form a band edge, spin–orbit coupling mixes them, which can brighten a weak or forbidden transition, though not one that parity forbids, and can shrink the spread between polarisations.", "The remaining notes are on the crystal's structure and ground state.", "The crystal's relaxation moved far from the starting structure.", "Spin–orbit coupling takes the ground state's density of states at the Fermi level from 0.00 to 0.04 per eV per atom."], "on_the_method": {"known_error": "Our tests don't cover a spectrum that fails its checks."}}, "run_times": {"this_property": ["HSE06 single point with band energies, 3 runs (8 atoms, 100 k-points): from 52 s (bands at 3 k-points) to 79 s (bands at 2 k-points) on 16 vCPUs (Intel Xeon), summing to 3.1 min.", "r²SCAN+rVV10 single point with independent-particle optics (8 atoms, 169 k-points, 99 bands, k·p interpolation between the k-points): 50 s on 4 vCPUs (Intel Xeon).", "r²SCAN+rVV10 single point with independent-particle optics (8 atoms, 169 k-points, 1 k-point for the optics, 12 empty bands): 51 s on 4 vCPUs (Intel Xeon).", "Together these used 57 vCPU-minutes."]}}